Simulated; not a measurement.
{"formula": "SrPdP", "space_group": "P6_3/mmc", "property": "orbital make-up of the electronic states", "method": {"name": "r²SCAN, with Löwdin's projections of the states", "program": "our DFT code", "known_error": "In our tests on 61 crystals, our DFT code and VASP agreed within 0.05 eV on a centre and 1 point on a share nine times in ten, but another choice of orbitals often changes a share by 10 to 60% of itself, and typically moves a centre by 0.1 eV, or by 0.3 for an early metal's d and 0.7 for a metal's p."}, "notes": ["Our DFT code projects the states on free atoms' orbitals, made orthogonal by Löwdin's method, and our own script averages over energy, so counts and shares are approximate.", "A shell's centre is the mean energy of the middle 80% of its filled states, over all its element's atoms, and its marks are the means around their 10% and 90% points. Its count includes its share of the bonds, so a formally empty shell has one too.", "Energies are from the Fermi level, and states are counted down to −12 eV, or −17 for P 3p. A shell may have gaps between its marks, so its centre is a mean and needn't be a level. Weight in a distant band can pull a mark far out, and the centre too.", "Densities of states are of both spins, and are converged to about 5%, except beside narrow peaks and in dips. Those at the Fermi level are averaged over about 0.1 eV, so beside a steep edge they take in its tail.", "The rest of the states lies in shells that aren't named, such as most elements' outer s, or in no orbital, as between the atoms. Most metals' empty p shells aren't projected on, so their neighbours' counts and shares take in part of that weight.", "The empty d shell of Sr is projected on for the shares, and not for the counts.", "The d shell of Sr is wide enough to take in part of the neighbours' states, so its weight at the Fermi level can be too high."], "values": {"filled_shells": {"Pd 4d": {"electrons_per_atom": 9.4, "centre_eV": -3.05, "lower_mark_eV": -4.6, "upper_mark_eV": -1.2}, "P 3p": {"electrons_per_atom": 4.3, "centre_eV": -2.61, "lower_mark_eV": -4.8, "upper_mark_eV": -0.3}}, "states_at_the_fermi_level_per_eV_per_atom": 0.46, "mean_states_per_eV_per_atom_in_ranges_from_the_fermi_level": {"−1.5 to 0 eV": 0.73, "−0.3 to 0 eV": 0.92, "0 to 0.3 eV": 0.27, "0 to 1.5 eV": 0.2}, "shares_at_the_fermi_level_percent": {"P 3p": 46, "Pd 4d": 32, "Sr 4d": 16, "the rest": 6}, "states_at_the_fermi_level_per_eV_per_atom_of_its_element": {"Sr 4d": 0.22, "Pd 4d": 0.45, "P 3p": 0.63}}, "structure": {"cell": {"a": 4.135, "c": 8.932}, "sites": [["Sr", "2a", 0, 0, 0], ["Pd", "2c", "1/3", "2/3", 0.25], ["P", "2d", "1/3", "2/3", 0.75]], "relaxed_in": "r²SCAN", "starting_structure": "a calculated one from the Materials Cloud three-dimensional crystals database, as copied in the data set Massive Atomic Diversity"}, "ground_state": {"method": "r²SCAN", "program": "our DFT code", "energy_above_hull_meV_per_atom": 0, "magnetic_order": "none"}, "notes_on_the_results": {"notes": ["Within 1.5 eV of the Fermi level the density of states, per eV and atom and averaged over about 0.1 eV, is highest (1.19) at −0.30 eV. It stays above half of that from −1.13 to −0.03 eV. Within 1.5 eV of the Fermi level it is lowest (0.15) at +1.15 eV."]}, "run_times": {"this_property": ["Our DFT code, r²SCAN single point with density of states, 2 runs (6 atoms, 400 k-points, 2,592-point k-mesh for the density of states): 12 to 35 s each on 4 vCPUs.", "Of these, the runs added for the analysis of the shells used 48 vCPU-seconds.", "Of these, the runs added for the analysis of the Fermi level used 2.3 vCPU-minutes."]}}